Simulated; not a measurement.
{"property": "core-level binding energies and their shifts (XPS)", "surface": "bare β-Ga₂O₃(010)", "species": "SiH4 (silane), after a reaction on the surface. It is split into SiH3 (bonded to the surface's O) and H (bonded to the surface's Ga). Within the adsorbate 1 Si–H bond opened.", "structure_from": "r²SCAN+rVV10 in our DFT code relaxed it, after a search with a learned potential. That search was for the whole adsorbate and met this product on the way, so other products may lie lower, and the barrier to it wasn't calculated. In that functional it lies at -2.41 eV from the clean slab and the free adsorbate.", "series": ["Core levels of the products of the adsorption of the hydrides of Si, P, S and Cl on bare β-Ga₂O₃(010), changing the element", "Core levels of the products of the adsorption of the chlorosilanes on bare β-Ga₂O₃(010), changing the number of Cl", "Core levels of the products of the adsorption of the methylsilanes on bare β-Ga₂O₃(010), changing the number of methyl groups", "Core levels of the products of the adsorption of the dimethylaminosilanes on bare β-Ga₂O₃(010), changing the number of amino groups", "Core levels of the products of the adsorption of the compounds SiX4 on bare β-Ga₂O₃(010), changing the ligands", "Core levels of the products of the adsorption of the compounds MH4 on bare β-Ga₂O₃(010), changing the central atom M", "Core levels of the products of the adsorption of SiH4 on bare oxides, changing the oxide", "Core levels of the products of the adsorption of SiH4 on β-Ga₂O₃(010), changing how the surface is ended"], "slab": "The slab was cut from the bulk crystal, with 6 planes, of which the lowest 2 are held. Its back is bare and relaxed. Here its cell has 48 Ga, 72 O, Si and 4 H in all, on 1.37 nm², which makes 0.73 of the added species per nm². The clean face is metastable, as a rearranged form of a slab of 120 atoms lies about 1.2 eV lower in r²SCAN+rVV10.", "definition": "A binding energy is the energy that takes one electron out of that atom's core shell, with the other electrons relaxed and the nuclei held, as in the main line of an X-ray photoelectron spectrum (XPS). It counts from the clean face's vacuum level, with the substrate's own lines held where they are on the clean face, as spectra are aligned in practice. A measured spectrum counts from the sample's Fermi level, and so lies several eV lower, so it's the distances between the lines here, the substrate's included, that compare with one. A shift is this line less the other, so that a positive one is a higher binding energy. Its initial-state part is the change in the depth of the shell's Kohn–Sham level without a hole, and its final-state part is the rest, which is negative where the hole is better screened. Satellites, multiplets and vibrations are left out.", "method": "Plane-wave PAW DFT in VASP 6.6.1, in r²SCAN, HSE06 and PBEsol, all on that one structure, with a cutoff of 450 eV, real-space projectors, Gaussian smearing of 0.05 eV, the Γ point, and the Coulomb kernel cut off across the vacuum. The PAW files are Ga_d, O, Si_GW and H. Each energy is the difference of two self-consistent total energies, with and without the hole (ΔSCF). The hole is spherical and has no spin, and the rest of the core is frozen. The runs have no spin. The electron leaves the slab. Our own classical correction turns the thin slab, with a hole in every cell, into a thick solid with one hole. It treats the hole as a charge in a layered dielectric (after Komsa and Pasquarello, Phys. Rev. Lett. 110, 095505, 2013), whose permittivity is the slab's own answer to a field in r²SCAN. With a hole the bands' fillings are held, with few or no empty bands, so VASP's warnings of too few bands and of their order are expected. The energy is minimised until a step gains under 3 meV, or for at most 16 steps (twice, if those still gain over 30), in PBEsol from the ground state's orbitals, and then in each other functional from the last one's. That aims at the state which grows out of the ground state, though where the hole pulls an empty level down, electrons can drift into it. Charges are Bader's, from critic2, and count the hole's own. They're only a rough guide to a shift, since a hole makes its atom's basin swell, and the border between two atoms of one element moves easily. So a species' gain of Bader electrons overstates what the hole draws from the slab, most of all where its atom is bonded to the surface. A bond here is a distance within about 0.4 Å of the sum of two covalent radii. For H that is 0.3 Å, so a line's fragment may be named without an H that bridges to the surface.", "scale": "The calculation gives only differences, so each functional is made to match one measured line of each element, which no shift depends on: Si 2p3/2 at 107.1 eV in SiH4 gas (our estimate from the 107.3 eV that Ozaki et al., 2016 give for Si 2p, which we take for the doublet's centre); O 1s at 539.9 eV in H2O gas (as given by Ozaki et al., 2016); Ga 2p3/2 at 1116.4 eV from the Fermi level in gallium (as given by the X-Ray Data Booklet), with HSE06 made to match r²SCAN on GaMe3 gas instead. ", "known_errors": "Our lab check was on OH, water and small molecules on oxides, half of them on TiO₂. r²SCAN missed 14 measured shifts between two lines of one element in one sample by 0.30 eV on average, or 11% of their mean size (HSE06 by 0.31 eV and PBEsol by 0.29 eV), and by 1.1 at most, and had the right sign in 14 of the 14 of 0.2 eV or more. It missed 4 distances between lines of unlike elements by 0.34 eV on average, or 0.16% (HSE06 by 0.26 eV and PBEsol by 0.53 eV), and by 0.5 at most. That met our own marks. It had no case like this one, with such a species on this sort of substrate, so these values' errors may be larger. The scale of Ga is set in a metallic crystal, and carries over to other materials less well. On such scales r²SCAN's binding energies of gases were off from measurements by -0.1 to +0.1 eV for Sn, -1.2 to -0.3 eV for Ti, -1.1 to -0.3 eV for Cr, +0.3 to +0.4 eV for Fe and +0.2 to +0.9 eV for Co (at most 0.3%), and no other element was tested. A distance between such a line and another element's has that error too, and shifts between like compounds should be surer. On the molecules by which we chose the PAW files, r²SCAN's shifts differed on average from those of all-electron PySCF, whose whole core relaxes, by 0.18 eV for Si (7%; 6 molecules; 0.11 eV in the final-state part alone), 0.03 eV for O (2%; 8 molecules; 0.05 eV in the final-state part alone) and 0.04 eV for Ga (2%; 4 molecules; 0.29 eV in the final-state part alone). In tests on a few insulators and semiconductors, a line moved by 0.03 eV on average and 0.16 at most with the holes twice as far apart, at the same coverage (21 holes, in PBEsol); by 0.03 eV on average and 0.10 at most with a thicker slab (9 holes, in PBEsol); by 0.01 eV on average and 0.08 at most with a finer k-mesh (15 holes, in PBEsol); by 0.03 eV on average and 0.13 at most with a cutoff of 600 eV and exact projectors (9 holes, in r²SCAN). Between our thin slabs of one compound, the distance of the substrate's own lines from each other varies by up to about 0.4 eV (0.7 in SrTiO₃). No shift of a surface species from a free molecule was checked against measurements, and such a one also has the error of the face's vacuum level. The lines are for this coverage, and include the field of the species in the other cells. In three PBEsol tests outside metals, a quarter of the coverage moved a line by 0.14 to 0.37 eV, or 14 to 27% of the species' change to the vacuum level. A line also depends on its structure: bonds 0.02 Å shorter moved one molecule's Hf 4f by 0.22 eV.", "substrate": {"about": "Its own lines are of a hole on one atom near the clean slab's middle, which is only 4 Å under its outermost atoms, moved by their initial-state shifts to the mean of that element's atoms there.", "binding_energy_eV": {"Ga 2p3/2": {"r²SCAN": 1123.11, "HSE06": 1123.21, "PBEsol": 1122.89}, "O 1s": {"r²SCAN": 536.34, "HSE06": 536.29, "PBEsol": 536.42}}, "standard_deviation_of_those_atoms'_levels_in_r²SCAN_eV": {"Ga": 0.11, "O": 0.21}, "electronic_permittivity_in_the_slab's_middle_in_r²SCAN": 3.9, "change_of_the_vacuum_level_from_the_clean_face's_in_r²SCAN_eV": -0.18}, "lines": [{"line": "Si 2p3/2", "atom": "Si1", "which_is": "Si in SiH3, bonded to 3 H, and to O of the surface", "atoms_like_it_with_itself": 1, "bond_lengths_ang": {"H": [1.48, 1.49, 1.49], "surface O": [1.67]}, "height_over_the_clean_face's_outermost_heavy_atom_ang": 1.5, "binding_energy_eV": {"r²SCAN": 107.13, "HSE06": 107.18, "PBEsol": 107.0}, "shifts": [{"from": "free SiH4's Si bonded to 4 H", "eV": {"r²SCAN": 0.03, "HSE06": 0.08, "PBEsol": -0.1}, "initial-state_part_in_r²SCAN_eV": 1.49, "final-state_part_in_r²SCAN_eV": -1.46}], "in_r²SCAN": {"bader_charge_without_and_with_the_hole_e": [2.76, 2.16], "species'_gain_of_bader_electrons_with_the_hole": 0.34, "correction_for_the_hole's_images_already_included_eV": 2.39}}, {"line": "O 1s", "atom": "O2", "which_is": "surface O bonded to 2 Ga, and to Si of the species", "atoms_like_it_with_itself": 1, "bond_lengths_ang": {"Ga": [1.96, 1.99], "species Si": [1.67]}, "height_over_the_clean_face's_outermost_heavy_atom_ang": 0.0, "binding_energy_eV": {"r²SCAN": 537.41, "HSE06": 537.35, "PBEsol": 537.42}, "shifts": [{"from": "the substrate's own line", "eV": {"r²SCAN": 1.07, "HSE06": 1.06, "PBEsol": 1.0}, "initial-state_part_in_r²SCAN_eV": 0.68, "final-state_part_in_r²SCAN_eV": 0.39}], "in_r²SCAN": {"bader_charge_without_and_with_the_hole_e": [-1.48, -0.88], "correction_for_the_hole's_images_already_included_eV": 2.24}}, {"line": "Ga 2p3/2", "atom": "Ga3", "which_is": "surface Ga bonded to H and 3 O", "atoms_like_it_with_itself": 1, "bond_lengths_ang": {"H": [1.53], "O": [1.85, 1.86, 1.96]}, "height_over_the_clean_face's_outermost_heavy_atom_ang": 0.1, "binding_energy_eV": {"r²SCAN": 1123.17, "HSE06": 1123.19, "PBEsol": 1122.99}, "shifts": [{"from": "the substrate's own line", "eV": {"r²SCAN": 0.06, "HSE06": -0.02, "PBEsol": 0.1}, "initial-state_part_in_r²SCAN_eV": 0.12, "final-state_part_in_r²SCAN_eV": -0.06}], "in_r²SCAN": {"bader_charge_without_and_with_the_hole_e": [1.63, 2.02], "correction_for_the_hole's_images_already_included_eV": 2.2}}], "agreement_of_the_functionals": {"shifts_whose_sign_they_agree_on": 1, "shifts_whose_sign_they_disagree_on": 0, "other_shifts_within_0.1_eV_of_zero_in_one_or_more": 2, "their_mean_span": "0.12 eV, or 31% of the shifts' mean size"}, "clean_face's_top_atoms'_binding_energies_in_r²SCAN_eV": ["O bonded to 2 Ga, 0.0 Å deep: 535.48", "Ga bonded to 3 O, 0.4 Å deep: 1123.61", "O bonded to 3 Ga, 0.0 Å deep: 536.66", "Ga bonded to 4 O, 0.4 Å deep: 1123.31", "Ga bonded to 6 O, 1.5 Å deep: 1123.10", "O bonded to 4 Ga, 1.7 Å deep: 536.50", "Ga bonded to 4 O, 1.5 Å deep: 1122.93", "O bonded to 3 Ga, 1.7 Å deep: 536.18"], "structure": {"about": "In Å, with z along the outward normal. The atoms with lines are numbered, and the rest of the species and the slab's nearest atoms follow.", "cell_ang": [[11.595, 0.0, 0.0], [-2.913, 11.854, 0.0], [0.0, 0.0, 21.0]], "atoms": ["Si1 0.00 0.00 0.00", "O2 -0.42 -0.69 -1.46", "Ga3 -2.12 -1.65 -1.39", "H -1.29 0.36 0.66", "H 0.77 -0.92 0.87", "H 0.74 1.28 -0.21", "H -2.24 -2.45 -0.08", "O -3.43 -0.36 -1.62", "O -2.00 -2.59 -2.99", "Ga 0.83 -0.76 -3.00", "Ga 2.39 1.52 -1.86", "O 2.29 -0.37 -1.52", "O -0.47 3.37 -1.47", "O 2.38 3.25 -1.47", "O 0.98 1.22 -3.12", "O 1.03 -2.69 -3.01", "O -0.35 -0.76 -4.51", "O -2.02 1.36 -3.24", "Ga -1.98 -1.60 -4.56", "Ga -0.51 2.37 -2.98", "O -4.71 -2.71 -3.01", "Ga -1.81 -4.52 -2.94", "Ga -4.93 -0.75 -2.91", "O -0.68 -4.64 -1.47", "Ga -3.33 1.46 -1.90", "O -3.32 -4.94 -1.48"]}, "run_times": ["the ground state of a slab in VASP, in PBEsol and then r²SCAN and then HSE06, with its answer to a field (125 atoms): 2,217 s on 16 vCPUs (AMD EPYC).", "a core hole of a slab in VASP, in PBEsol and then r²SCAN and then HSE06, 3 runs (125 atoms): 1,948 to 2,733 s each on 16 vCPUs (AMD EPYC)."]}